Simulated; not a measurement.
{"series": "Permittivity and gap: perovskite SrTiO₃ with 3 M for Ti in 8 formula units, with its cations in a quasi-random order, stress-free", "what_changes": "M", "about": "These values are gathered from the members' own records, and the series may have further members that aren't given here. A pair of members is compared in the methods that have both. The methods disagree on it if two put it in opposite orders, each by more than any stated margin, and it's otherwise too close to tell if one is within that margin. Signs are counted likewise. A percentage is null where the mean size is within the margin. Agreement between methods doesn't show that they're right.", "quantities": [{"quantity": "1000 over the mean static permittivity", "methods_and_checks": ["DFT in VASP at 0 K, in small ordered cells, from structures that the learned potential PET-MAD proposed. Each functional has its own relaxations. A ferroelectric cell's permittivity is that of one frozen domain. So a dopant or strain that makes it more polar can lower it here, and yet raise it at room temperature, by bringing the Curie point nearer. No such permittivity has a check against measurements. Of the checks against measurements that bear on such cells, r²SCAN+rVV10 passed 2 and missed 3, as the members' records say. It missed the check of changes with doping and alloying. A doped cell is one arrangement in one shape of cell, either of which can decide the sign of a change. Undoped SrTiO₃ is slightly ferroelectric here in r²SCAN+rVV10 and PBEsol, but not in the LDA, so a change that undoes this can raise its permittivity. The real crystal isn't polar even when cold, because of its ions' quantum motion, which is left out here."], "members": [{"member": "Hf", "note": "As the cell repeats, its added Hf atoms form endless sheets of sites under 4 Å apart. By formal charges, its ions' shifts give a polarisation in µC/cm² of 11.1 in r²SCAN+rVV10, 13.8 in PBEsol and 9.9 in the LDA. Its own record lists a doubt.", "r²SCAN+rVV10": 14.5, "PBEsol": 15.2, "LDA": 11.6}, {"member": "Sn", "note": "As the cell repeats, its added Sn atoms form endless sheets of sites under 4 Å apart. By formal charges, its ions' shifts give a polarisation in µC/cm² of 6.8 in r²SCAN+rVV10, 8.8 in PBEsol and 3.8 in the LDA. Its own record lists a doubt.", "r²SCAN+rVV10": 10.8, "PBEsol": 13.5, "LDA": 5.6}, {"member": "Zr", "note": "As the cell repeats, its added Zr atoms form endless sheets of sites under 4 Å apart. By formal charges, its ions' shifts give a polarisation in µC/cm² of 13.1 in r²SCAN+rVV10, 15.9 in PBEsol and 12 in the LDA. Its own record lists a doubt.", "r²SCAN+rVV10": 14.7, "PBEsol": 14.5, "LDA": 12.2}], "agreement": {"margin": 0.4, "all methods": {"on_each_member's_sign": {"agree": 3, "disagree": 0}, "on_each_pair's_order": {"agree": 2, "disagree": 1}}, "PBEsol against r²SCAN+rVV10": {"on_each_member's_sign": {"agree": 3, "disagree": 0}, "on_each_pair's_order": {"agree": 2, "disagree": 0, "too_close_to_tell": 1}, "mean_difference": 1.07, "mean_absolute_difference_as_percent_of_the_mean_size": 9.0, "mean_absolute_difference_in_changes_between_members_as_percent_of_their_mean_size": 74.4}, "LDA against r²SCAN+rVV10": {"on_each_member's_sign": {"agree": 3, "disagree": 0}, "on_each_pair's_order": {"agree": 2, "disagree": 0, "too_close_to_tell": 1}, "mean_difference": -3.53, "mean_absolute_difference_as_percent_of_the_mean_size": 26.5, "mean_absolute_difference_in_changes_between_members_as_percent_of_their_mean_size": 69.2}}}, {"quantity": "the permittivity between fields of ±1 MV/cm along the most polarisable axis", "methods_and_checks": ["DFT in VASP at 0 K, in small ordered cells, from structures that the learned potential PET-MAD proposed. Each functional has its own relaxations. Of the checks against measurements that bear on such cells, r²SCAN+rVV10 passed none and missed 1, as the members' records say. A doped cell is one arrangement in one shape of cell, either of which can decide the sign of a change."], "members": [{"member": "Hf", "note": "As the cell repeats, its added Hf atoms form endless sheets of sites under 4 Å apart. The field switches it in every functional. Its own record lists a doubt.", "r²SCAN+rVV10": 179.0, "PBEsol": 195.0, "LDA": 170.0}, {"member": "Sn", "note": "As the cell repeats, its added Sn atoms form endless sheets of sites under 4 Å apart. The field switches it in every functional. Its own record lists a doubt.", "r²SCAN+rVV10": 141.0, "PBEsol": 153.0, "LDA": 127.0}, {"member": "Zr", "note": "As the cell repeats, its added Zr atoms form endless sheets of sites under 4 Å apart. The field switches it in every functional. Its own record lists a doubt.", "r²SCAN+rVV10": 124.0, "PBEsol": 135.0, "LDA": 124.0}], "agreement": {"margin": 5.1, "all methods": {"on_each_member's_sign": {"agree": 3, "disagree": 0}, "on_each_pair's_order": {"agree": 2, "disagree": 0, "too_close_to_tell": 1}}, "PBEsol against r²SCAN+rVV10": {"on_each_member's_sign": {"agree": 3, "disagree": 0}, "on_each_pair's_order": {"agree": 3, "disagree": 0}, "mean_difference": 13.0, "mean_absolute_difference_as_percent_of_the_mean_size": 8.8, "mean_absolute_difference_in_changes_between_members_as_percent_of_their_mean_size": 9.1}, "LDA against r²SCAN+rVV10": {"on_each_member's_sign": {"agree": 3, "disagree": 0}, "on_each_pair's_order": {"agree": 2, "disagree": 0, "too_close_to_tell": 1}, "mean_difference": -7.67, "mean_absolute_difference_as_percent_of_the_mean_size": 5.2, "mean_absolute_difference_in_changes_between_members_as_percent_of_their_mean_size": 25.5}}}, {"quantity": "the gap, in eV", "methods_and_checks": ["DFT in VASP at 0 K, in small ordered cells, from structures that the learned potential PET-MAD proposed. Each functional has its own relaxations, but for the hybrids and any G₀W₀, which are on the r²SCAN+rVV10 structures. Of the checks against measurements that bear on such cells, HSE06 passed 1 and missed none, as the members' records say. A doped cell is one arrangement in one shape of cell, either of which can decide the sign of a change."], "members": [{"member": "Hf", "note": "As the cell repeats, its added Hf atoms form endless sheets of sites under 4 Å apart. Its own record lists a doubt.", "r²SCAN+rVV10": 2.75, "PBEsol": 2.44, "LDA": 2.27, "HSE06": 3.88, "dielectric-dependent hybrid": 4.05}, {"member": "Sn", "note": "As the cell repeats, its added Sn atoms form endless sheets of sites under 4 Å apart. Its own record lists a doubt.", "r²SCAN+rVV10": 2.58, "PBEsol": 2.27, "LDA": 2.08, "HSE06": 3.71, "dielectric-dependent hybrid": 3.9}, {"member": "Zr", "note": "As the cell repeats, its added Zr atoms form endless sheets of sites under 4 Å apart. Its own record lists a doubt.", "r²SCAN+rVV10": 2.81, "PBEsol": 2.49, "LDA": 2.32, "HSE06": 3.95, "dielectric-dependent hybrid": 4.1}], "agreement": {"margin": 0.02, "all methods": {"on_each_member's_sign": {"agree": 3, "disagree": 0}, "on_each_pair's_order": {"agree": 3, "disagree": 0}}, "PBEsol against r²SCAN+rVV10": {"on_each_member's_sign": {"agree": 3, "disagree": 0}, "on_each_pair's_order": {"agree": 3, "disagree": 0}, "mean_difference": -0.313, "mean_absolute_difference_as_percent_of_the_mean_size": 11.5, "mean_absolute_difference_in_changes_between_members_as_percent_of_their_mean_size": 4.3}, "LDA against r²SCAN+rVV10": {"on_each_member's_sign": {"agree": 3, "disagree": 0}, "on_each_pair's_order": {"agree": 3, "disagree": 0}, "mean_difference": -0.49, "mean_absolute_difference_as_percent_of_the_mean_size": 18.1, "mean_absolute_difference_in_changes_between_members_as_percent_of_their_mean_size": 8.7}, "HSE06 against r²SCAN+rVV10": {"on_each_member's_sign": {"agree": 3, "disagree": 0}, "on_each_pair's_order": {"agree": 3, "disagree": 0}, "mean_difference": 1.13, "mean_absolute_difference_as_percent_of_the_mean_size": 41.8, "mean_absolute_difference_in_changes_between_members_as_percent_of_their_mean_size": 4.3}, "dielectric-dependent hybrid against r²SCAN+rVV10": {"on_each_member's_sign": {"agree": 3, "disagree": 0}, "on_each_pair's_order": {"agree": 3, "disagree": 0}, "mean_difference": 1.3, "mean_absolute_difference_as_percent_of_the_mean_size": 48.0, "mean_absolute_difference_in_changes_between_members_as_percent_of_their_mean_size": 13.0}}}]}